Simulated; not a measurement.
{"formula": "AuAl2", "space_group": "Fm-3m", "property": "optical response and colour of a metal", "method": {"name": "r²SCAN", "program": "dft", "known_error": "In our tests on 21 metals, its reflectance near 633 nm missed the measured one by 4 percentage points in the median, but by 19 to 28 in copper, TiN and AuAl₂, and in an earlier test by 38 in VN."}, "notes": ["The spectrum is that of independent particles, without local fields or spin–orbit coupling. The free electrons' damping isn't calculated, but taken as 0.1 eV. The transitions between bands are smeared by 0.1 eV, and their lifetimes, which would smooth peaks and dips, are left out.", "A reflectance is a flat surface's at normal incidence, and the colour is that of its mirror reflection in daylight. They and ε are means over polarisations. The film is free-standing and has that mean ε, and the sunlight is AM1.5G. The sphere is far smaller than the wavelength, and a value for a range is a mean over photon energy. The dip is the lowest clear local minimum from 390 to 750 nm, and its place is only rough.", "r²SCAN puts the filled d bands of Au too high, so any transitions from them begin too low, in a true metal by some tenths of an eV.", "The lowest plasmon is taken as the first energy at which ε₁ rises through zero with an ε₂ under 2, or under 5 if that zero is sharp. The strongest peak of energy loss can lie far higher."], "values": {"unscreened_plasma_energy_of_free_electrons_eV": 7.72, "lowest_plasmon_eV": 2.23, "interband_onset_eV": null, "width_of_clear_window_above_plasmon_eV": 0.0, "reflectance_percent": {"450 nm": 31, "550 nm": 19, "633 nm": 78, "650 nm": 82}, "permittivity_at_633_nm": {"ε1": -5.5, "ε2": 2.1}, "dip_in_reflectance": {"wavelength_nm": 530, "reflectance_percent": 16}, "interband_ε2": {"0.5 eV": 39, "0.75 eV": 11, "1 eV": 4.6, "1.25 eV": 2.7, "1.5 eV": 1.8, "2 eV": 1.3, "3 eV": 16, "5 eV": 6.8}, "plasmonic_quality_−ε1/ε2_at_633_nm": 2.7, "colour_CIELAB": {"L*": 65, "a*": 46, "b*": 4, "C*": 46}, "sunlight_absorbed_by_an_opaque_piece_percent": 29, "daylight_through_a_10_nm_film_percent": 73, "absorption_of_a_small_sphere_in_water_um2_per_um3": {"400 to 700 nm": 25, "700 to 1350 nm": 1.9}, "mean_interband_ε2_from_800_to_2500_nm": 8.8}, "structure": {"cell": {"a": 6.01}, "sites": [["Au", "4a", 0, 0, 0], ["Al", "8c", 0.25, 0.25, 0.25]], "relaxed_in": "r²SCAN", "starting_structure": "a measured one from the Crystallography Open Database"}, "ground_state": {"method": "r²SCAN", "program": "dft", "energy_above_hull_meV_per_atom": 0, "magnetic_order": "none"}, "notes_on_the_results": {"notes": ["With the transitions between bands, the lowest plasmon lies at 2.23 eV, where the mean ε₁ rises through zero and ε₂, with the free electrons' part, is 2.6. With such a loss a zero counts only if its width is under a fifth of its energy, and this one's is 0.30 eV, which depends on the assumed damping.", "Up to 8 eV, the mean ε₂ of the transitions between bands has a local peak of 21 at 3.2 eV. It is already over 1 at 0.3 eV, the lowest energy that is looked at, so no onset is given. It is over 1 at the plasmon, so no clear window, in which it would stay under 1, opens there.", "Between 0.5 and 5 eV, a small sphere of it in water absorbs with its most prominent peak at 2.04 eV, where its cross-section for each volume is 101 μm² per μm³ and ε is −3.7 + 2.2i. The sphere's plasmon needs ε₁ near −3.5 and a small ε₂."]}, "run_times": {"this_property": ["r²SCAN single point with independent-particle optics (3 atoms, 10×10×10 k-mesh, 17 empty bands): 8 s on 4 vCPUs (AMD EPYC)."]}}